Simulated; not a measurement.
{"formula": "TaMn4Ni15", "space_group": "P4/mmm", "property": "plasma frequency and Fermi velocity", "method": {"name": "r²SCAN", "program": "The DFT code and BoltzTraP2 26.3.1", "known_error": "In our tests on 28 metals, its plasma frequencies missed the measured ones by 13% in the median and were mostly too high, most of all in the magnets Fe and FeSn, at 1.7 and 2.6 times the measured."}, "notes": ["BoltzTraP2 interpolated the bands from 255 irreducible k-points. The sums over the Fermi surface are at 300 K, without spin–orbit coupling. The plasma frequency is Drude's, unscreened. All electrons are taken to have one mean free path λ, which isn't calculated. Correlations that make electrons heavier are left out.", "These are the figures of the magnetic order that is given, and can change much with that order.", "The remaining notes are on the crystal's structure and ground state.", "r²SCAN can give a metal moments that are too large, or that the real one lacks, and can choose the wrong order."], "caution": "The crystal's structure or ground state is in some doubt; see the notes after the results.", "values": {"plasma_frequency_eV": 3.13, "rms_fermi_velocity_1e5_m_per_s": 3.03, "resistivity_times_mean_free_path_1e-16_ohm_m2": 18.8, "lowest_plasma_frequency_eV": 2.38, "highest_plasma_frequency_eV": 3.44, "resistivity_times_mean_free_path_along_best_axis_1e-16_ohm_m2": 15.6, "resistivity_times_mean_free_path_along_worst_axis_1e-16_ohm_m2": 31.8, "spin_polarisation_of_current_percent": 15}, "structure": {"cell": {"a": 3.575, "c": 17.777}, "sites": [["Ta", "1a", 0, 0, 0], ["Mn", "2g", 0, 0, 0.2049], ["Mn", "2g", 0, 0, 0.4013], ["Ni", "1c", 0.5, 0.5, 0], ["Ni", "2e", 0, 0.5, 0.5], ["Ni", "2h", 0.5, 0.5, 0.2016], ["Ni", "2h", 0.5, 0.5, 0.4009], ["Ni", "4i", 0, 0.5, 0.1025], ["Ni", "4i", 0, 0.5, 0.3023]], "relaxed_in": "r²SCAN", "starting_structure": "a calculated one from the Alexandria database"}, "ground_state": {"method": "r²SCAN", "program": "dft", "energy_above_hull_meV_per_atom": 6, "magnetic_order": "ferromagnetic", "kind_of_order_is_decided_in_this_method": false}, "notes_on_the_results": {"notes": ["The plasma frequency is 3.44 eV in the ab plane and 2.38 along c, with a root mean square of 3.13.", "The resistivity times λ is 15.6 × 10⁻¹⁶ Ω m² in the ab plane and 31.8 along c, with a harmonic mean of 18.8.", "The mean plasma frequency is 2.37 eV for the majority spin and 2.04 eV for the minority spin, which add in squares. In these sums the two spins have 0.14 and 0.32 states per eV and atom, with root-mean-square velocities of 4.22 and 2.36 × 10⁵ m/s. With one relaxation time, the current's spin polarisation is 15%, in favour of the majority spin.", "The remaining notes are on the crystal's structure and ground state.", "The magnetic order is undecided, since the lowest states are too close to rank with confidence."]}, "run_times": {"this_property": ["r²SCAN single point with band energies, 8 runs (20 atoms, 968 k-points, spin-polarised): from 43 s (bands at 45 k-points) to 2.1 min (bands at 128 k-points) on 16 vCPUs, summing to 9.9 min.", "BoltzTraP2, band interpolation and Boltzmann transport, 3 runs (20 atoms, 30 bands): from 7 s (45 irreducible k-points) to 9 s (255 irreducible k-points) on 4 vCPUs (AMD EPYC), summing to 23 s.", "Together these used 2.7 vCPU-hours."]}}